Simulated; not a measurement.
{"formula": "RbTlRhCl6", "space_group": "P312", "property": "refractive index and optical absorption", "method": {"name": "r²SCAN+rVV10 by independent particles, moved to HSE06's gap, without excitons, local fields, phonons or spin–orbit coupling", "program": "dft", "known_error": "We have no test on magnets, and in our tests on 54 other crystals with direct gaps over 1.2 eV, it missed the refractive index measured below the gap by 3% on average."}, "notes": ["Spin–orbit coupling, which is left out, may change the gap and this spectrum.", "The onsets share the error of HSE06's gap. We have no test on such magnets, and in our tests on 44 magnetic insulators of 3d metals HSE06 missed the measured gap by 0.7 eV on average.", "The remaining notes are on the crystal's structure and ground state.", "r²SCAN+rVV10 can choose the wrong magnetic order, or give one to a crystal that really has none."], "caution": "Some of these results are doubtful; see the notes after them.", "structure": {"cell": {"a": 6.903, "c": 6.695}, "sites": [["Rb", "1a", 0, 0, 0], ["Tl", "1d", "1/3", "2/3", 0.5], ["Rh", "1f", "2/3", "1/3", 0.5], ["Cl", "6l", 0.3938, 0.0575, 0.705]], "relaxed_in": "r²SCAN+rVV10", "starting_structure": "a calculated one from the Alexandria database"}, "values": {"refractive_index_at_long_wavelengths": 2.15, "electronic_permittivity": 4.64, "refractive_index_at_589_nm": 0.9, "refractive_index_at_589_nm_by_polarisation": {"across c": 0.36, "along c": 1.97}, "birefringence_at_long_wavelengths": 0.201, "birefringence_at_589_nm": 1.609, "abbe_number": null, "onset_of_direct_absorption_at_1_per_μm_eV": 0.92, "onset_above_band_gap_eV": 0.07, "onset_of_direct_absorption_at_10_per_μm_eV": 0.92, "direct_absorption_at_589_nm_per_μm": 15, "efficiency_of_an_ideal_solar_cell_0.5_μm_thick_by_direct_absorption_percent": 9.8}, "ground_state": {"method": "r²SCAN+rVV10", "program": "dft", "energy_above_hull_meV_per_atom": 107, "magnetic_order": "antiferromagnetic"}, "notes_on_the_results": {"notes": ["Every transition is moved up by 0.54 eV, which makes the least direct gap 0.92 eV, as in HSE06. The band gap in HSE06 is 0.84 eV, and without phonons nothing is absorbed between the two.", "The transition across r²SCAN+rVV10's least direct gap is weak: its Kane energy 2|p|²/m is 0.06 eV, as a mean over polarisations (0.00 across c and 0.17 along c). The first transition at that point whose mean Kane energy is 1 eV or more lies 2.17 eV higher. But absorption is strong just above that gap, so the transition across the least direct gap doesn't describe the edge.", "Up to 8 eV, the mean ε₂, smoothed by 0.1 eV, has 5 peaks, of which the lowest in energy and the most prominent are 1.5 at 0.9 eV, 6.5 at 1.9 eV, 4.3 at 4.6 eV and 8.6 at 5.9 eV.", "Light of 589 nm lies above the direct gap, so the index there is the real part of a complex one, which we haven't tested and which can change fast with the wavelength. The mean index doesn't rise from 656 nm to 486, where it is 2.92 and 1.92, so it has no Abbe number.", "The mean indices, the absorption, its onsets and the efficiency are from n and k averaged over the three principal polarisations, whose permittivities are the eigenvalues of the complex tensor. The electronic permittivity is the mean of those eigenvalues in the static limit, and so needn't be the mean index squared. At 589 nm the three polarisations have indices of 0.36, 0.36 and 1.97, and coefficients 4πk/λ of 22, 22 and 1.5 per μm. Where the polarisations differ much, a real film or powder can be far from their mean, depending on its grains' size and orientation. Strong transitions at lower photon energies push at least one polarisation's ε₁ near or below zero there. Local fields and those transitions' lifetimes would move and weaken that resonance, so the values at this wavelength are only rough.", "Sunlight (AM1.5G) offers 52.4 mA/cm² above the band gap of 0.84 eV, of which a film 500 nm thick on a mirror, with no reflection at its front, absorbs 20.0 by direct transitions. With only the radiative loss of a perfect absorber with that gap, a film's efficiency would be 9.8%. That is as uncertain as the absorption near the edge.", "The shift exceeds the gap that it corrects, so the strength of the absorption near the edge is uncertain. Where that absorption is strong, the index is uncertain too, even at long wavelengths. In a magnet one shift for all transitions is crude, and those within an ion's own shell, which colour many such crystals, are missing. With Tl, spin–orbit coupling could lower the edge by anything from almost nothing to about 1.2 eV, and no value from this spectrum is corrected for that. If p, d or f levels of Tl form a band edge, spin–orbit coupling mixes them, which can brighten a weak or forbidden transition, though not one that parity forbids.", "The remaining notes are on the crystal's structure and ground state.", "In r²SCAN+rVV10, a gap as narrow as this crystal's is often half the real one, or less."]}, "run_times": {"this_property": ["HSE06 single point with band energies (18 atoms, 18 k-points, bands at 4 k-points, spin-polarised): 4.5 min on 16 vCPUs (Intel Xeon).", "PBEsol+U single point (18 atoms, 12 k-points, spin-polarised): 38 s on 4 vCPUs (Intel Xeon).", "HSE06 single point (18 atoms, 18 k-points, spin-polarised): 63 s on 16 vCPUs (Intel Xeon).", "r²SCAN+rVV10 single point with independent-particle optics (18 atoms, 75 k-points, 188 bands, k·p interpolation between the k-points, spin-polarised): 1.9 min on 16 vCPUs (Intel Xeon).", "r²SCAN+rVV10 single point with independent-particle optics (18 atoms, 75 k-points, 1 k-point for the optics, 34 empty bands, spin-polarised): 43 s on 16 vCPUs (Intel Xeon).", "Together these used 2.2 vCPU-hours."]}}